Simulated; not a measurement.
{"formula": "Pd4SnSb", "space_group": "Pnma", "property": "Mössbauer parameters", "of": {"nucleus": "121Sb"}, "method": {"name": "r²SCAN", "program": "dft", "known_error": "In our tests its isomer shifts missed 16 measured ones by 0.5 mm/s on average, and its quadrupole couplings missed 83 measured ones of various elements, three of them Sb's, by 10% in the median."}, "notes": ["The parameters are for atoms at rest. Velocities are for the γ ray of 37.13 keV. The coupling is eQVzz, for the ground level's tabulated quadrupole moment Q of −543 mb (Stone, IAEA, INDC(NDS)-0833, 2021).", "The isomer shift is against InSb, from the density at the nucleus by a straight line that is fitted to the measured shifts of 16 sites. In our tests that line put InSb itself at +0.47 mm/s, and not at zero. How well it ranks similar crystals hasn't been tested.", "Spin–orbit coupling is left out, which can move the gradients at and beside Sn and Sb. In our tests it moved some heavy elements' by next to nothing, and Bi's in Bi₂Se₃ by over half."], "structure": {"cell": {"a": 7.403, "b": 3.228, "c": 17.241}, "sites": [["Pd", "4c", 0.0508, 0.25, 0.0665], ["Pd", "4c", 0.0575, 0.25, 0.7972], ["Pd", "4c", 0.1098, 0.25, 0.3297], ["Pd", "4c", 0.1136, 0.25, 0.5604], ["Sn", "4c", 0.2572, 0.25, 0.1898], ["Sb", "4c", 0.2483, 0.25, 0.9384]], "relaxed_in": "r²SCAN", "starting_structure": "a calculated one from the Alexandria database"}, "values": {"sites": {"Sb": {"isomer_shift_mm_per_s": 1.0, "quadrupole_coupling_mm_per_s": -6.41, "Vzz_1e21_V_per_m2": 14.6, "asymmetry": 0.65, "Vzz_axis": "along b"}}}, "ground_state": {"method": "r²SCAN", "program": "dft", "energy_above_hull_meV_per_atom": 13, "magnetic_order": "none"}, "notes_on_the_results": {"notes": ["By Löwdin's projections, Sb's valence shell holds 1.58 s and 3.33 p electrons, of which the p orbital along the axis of Vzz holds 1.00 electrons, and the two across it 1.16 each on average. These counts move charge from anions to cations, so they compare only between sites with like neighbours, and to about 0.03 electron. In our tests an imbalance of under 0.2 electron followed the gradient poorly. In a few test crystals an s electron was worth about −19 mm/s of shift, and a p electron +1."]}, "run_times": {"this_property": ["r²SCAN single point with electric field gradients, 2 runs (24 atoms): 38 s (220 k-points) and 67 s (462 k-points) on 16 vCPUs (Intel Xeon).", "r²SCAN single point (24 atoms, 220 k-points): 58 s on 16 vCPUs (Intel Xeon).", "Together these used 43 vCPU-minutes."]}}